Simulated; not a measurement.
{"formula": "Rb3IrH6", "space_group": "Fm-3m", "property": "band gap", "method": {"name": "HSE06, without phonons or spin–orbit coupling, but for the values that name the coupling", "program": "dft", "known_error": "In our tests on nine compounds of Pd, Pt or Ir without moments, none an oxide, fluoride or chloride, HSE06 missed the measured gap by 0.3 eV on average, either way."}, "notes": ["If this gap lies between the filled and the empty d levels of Ir, excitations within that shell can absorb light far below it.", "The change that spin–orbit coupling makes to the gap is from HSE06 made self-consistent with it."], "values": {"band_gap_eV": 4.52, "gap_type": "direct", "valence_top_at": "X", "conduction_bottom_at": "X", "least_direct_gap_eV": 4.52, "band_gap_with_spin_orbit_eV": 4.11, "gap_type_with_spin_orbit": "indirect", "least_direct_gap_with_spin_orbit_eV": 4.16}, "structure": {"cell": {"a": 8.681}, "sites": [["Rb", "4a", 0, 0, 0], ["Rb", "8c", 0.25, 0.25, 0.25], ["Ir", "4b", 0.5, 0.5, 0.5], ["H", "24e", 0.3071, 0, 0]], "relaxed_in": "r²SCAN", "starting_structure": "a calculated one from the Alexandria database"}, "ground_state": {"method": "r²SCAN", "program": "dft", "energy_above_hull_meV_per_atom": 0, "band_gap_eV": 3.59, "band_gap_with_spin_orbit_eV": 3.22, "magnetic_order": "none"}, "notes_on_the_results": {"notes": ["The valence bands are as high at W, to within 0.01 eV."]}, "run_times": {"this_property": ["HSE06 single point with band energies, 2 runs (10 atoms, 3×3×3 k-mesh): 7 s (bands at 4 k-points) and 7 s (bands at 2 k-points) on 16 vCPUs.", "HSE06+SOC single point with band energies (10 atoms, 3×3×3 k-mesh, bands at 2 k-points): 20 s on 16 vCPUs (AMD EPYC).", "Together these used 9.1 vCPU-minutes."]}}